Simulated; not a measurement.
{"material": "amorphous SiO₂/largely crystalline HfO₂ with an oxide layer of 50% Ba and 50% In", "family": "dipole layers between amorphous silica and largely crystalline hafnia", "design": {"dopant": "In", "codopant": "Ba", "share": 50}, "added_cations_1e14_per_cm2": {"Ba": 3.63, "In": 3.63}, "method": "Learned potentials made this structure. NEP89 quenched the two films, and PET-MAD relaxed them, and then, with every mass set to 25 u, melted the middle of the stack at 5000 K, held it at 3200 K for 4.5 ps, cooled it to 1400 K in 9 ps and then to 100 K, and relaxed it. r²SCAN at 500 eV (PAW, Γ point, dipole correction) then relaxed it for up to 12 steps, towards 0.12 eV/Å. Atoms tagged 0 stayed where the potentials put them, and those tagged 2 moved as one body. The undoped stacks' and crystalline oxides' values were calculated beforehand in the DFT code, with the same PAW files. A threshold shift is the vacuum step of a blank, which is the same stack with a layer of HfO₂, less this stack's.", "check_against_measurements": "This method missed its check: for six elements, differences between mean shifts were 0.32 V off, where 0.25 was allowed and predicting no change gives 0.44. That supports a large change's direction, and not its size. The other quantities are unchecked. No measured shift was compared for Ba. No measured shift was compared for In.", "limits": "There is no silicon channel, gate metal or fixed charge, and the layer was put at the interface by hand. The potentials have no explicit long-range electrostatics. PET-MAD's energies favour large dipoles more than r²SCAN's do, so it probably exaggerates differences between layers. The slab's free faces can set its gap. The melt's height is fixed by an assumed volume for each oxide, which the added thickness mostly repeats.", "note": "This is one small glass. Its step scatters from glass to glass by 0.6 to 1.2 V, depending on the layer, so only the mean of many is a prediction. A state's shares are as the DFT code divides it among the atoms, and another division would give other shares.", "zero_of_the_shifts": "The blank only adds HfO₂ to HfO₂, which should shift nothing, yet its vacuum step lies 0.26 ± 0.05 V from that of the stack with no layer, for an unknown cause. So the zero of these shifts is unsure by about that much, and those from the blank were mostly more negative than the measured ones.", "threshold_shift_of_all_cells_V": {"mean": -0.942, "standard_error": 0.076, "cells": 127, "mean_from_the_stack_with_no_layer": -0.672}, "r2SCAN": {"vacuum_step_hafnia_less_silica_eV": -1.121, "slab_gap_eV": 2.34, "highest_filled_state_shares": {"Si": 0.05, "O": 0.95, "Hf": 0.0, "In": 0.0, "Ba": 0.0}, "lowest_empty_state_shares": {"Si": 0.01, "O": 0.5, "Hf": 0.04, "In": 0.41, "Ba": 0.04}, "threshold_shift_V": -0.663, "largest_force_left_eV_per_angstrom": 0.119, "dopants": {"Ba": {"effective_coordination_number": 5.11, "oxygen_bond_angstrom": 2.721, "share_of_its_oxygens_on_Si": 0.65, "share_of_its_oxygens_on_Hf": 0.35}, "In": {"effective_coordination_number": 4.46, "oxygen_bond_angstrom": 2.101, "share_of_its_oxygens_on_Si": 0.31, "share_of_its_oxygens_on_Hf": 0.69}}, "Si_O_Si_bridges": 44, "oxygens_on_one_Si": 9, "O_O_bonds": 0}, "structure_from_the_learned_potentials": {"cell_angstrom": [10.5, 10.5, 29.0], "elements": "Si Si Si O O Si O Si O O O O O Si O Si O Si O O O Si O O Si O O O O O Si Si Si O Si Si O Si O O O O Si O Si O O O O O Si Si O O O Si Si O O O Si O O Si O O O O O O O O O O Hf O Hf Hf Hf O O Hf O O O O O O Hf Hf O Hf Hf O O Hf Hf O O Hf Hf Hf O O O Hf O Hf O Hf Hf O O O O O Hf O O Hf O O O O O O O O O O Hf O O O O O Hf O O Hf O O O Hf In Ba O O O O Ba Ba O Ba O In O O In In O O", "tags": "011111111000010101011101111100100011001111100111110000000001000010010111211122221121122112212122121221212111221211121122111121211211222121222221111111111111111111", "positions_angstrom": [[6.223, 4.49, 6.373], [6.212, 4.414, 9.45], [8.377, 2.468, 10.585], [4.674, 2.881, 12.291], [9.261, 7.354, 13.117], [1.375, 5.524, 10.898], [0.864, 4.818, 9.484], [9.963, 5.913, 13.483], [0.361, 5.512, 12.148], [4.187, 0.811, 5.722], [7.568, 8.087, 5.824], [6.368, 3.982, 7.9], [7.666, 4.291, 5.625], [4.527, 7.209, 12.249], [9.73, 7.758, 7.305], [6.439, 9.487, 13.077], [4.166, 2.169, 7.916], [6.672, 0.375, 15.707], [9.373, 4.705, 7.559], [8.966, 2.251, 12.045], [5.518, 0.262, 12.572], [4.372, 1.253, 11.962], [4.89, 8.663, 6.177], [2.907, 1.094, 12.559], [8.688, 8.143, 11.804], [6.423, 5.937, 9.554], [7.684, 7.316, 10.911], [6.414, 9.293, 10.229], [3.679, 10.112, 8.016], [10.27, 10.38, 7.032], [7.24, 10.271, 9.272], [9.988, 9.17, 8.046], [6.169, 7.696, 6.633], [6.127, 0.39, 8.197], [6.324, 7.561, 9.914], [4.216, 4.293, 11.543], [9.416, 6.224, 5.275], [9.2, 7.764, 5.77], [9.648, 2.952, 9.642], [2.589, 4.516, 11.36], [3.194, 7.606, 13.04], [10.015, 8.523, 10.921], [1.044, 8.552, 10.296], [8.571, 9.499, 8.723], [10.389, 3.931, 8.572], [4.807, 7.468, 10.677], [7.85, 1.059, 10.027], [7.219, 3.565, 10.403], [1.674, 7.049, 10.43], [7.965, 9.47, 12.471], [9.216, 4.729, 5.929], [3.746, 9.859, 6.396], [6.428, 7.874, 8.256], [5.076, 3.48, 5.767], [2.205, 9.547, 5.855], [0.645, 10.102, 5.699], [0.906, 2.618, 6.03], [0.977, 9.071, 8.666], [0.717, 1.18, 5.227], [4.713, 4.096, 10.022], [3.995, 2.358, 6.296], [5.842, 6.102, 6.334], [2.51, 2.918, 5.904], [4.596, 0.791, 8.678], [4.315, 1.059, 10.274], [0.59, 2.769, 7.65], [10.373, 3.712, 5.353], [1.738, 9.735, 11.075], [10.183, 8.895, 5.004], [5.758, 8.021, 13.003], [6.625, 9.58, 14.713], [4.754, 5.531, 12.445], [9.888, 4.665, 22.174], [2.796, 0.675, 18.237], [8.155, 4.573, 17.971], [3.105, 8.676, 18.039], [1.139, 0.53, 22.467], [6.388, 8.438, 23.564], [2.884, 3.192, 23.566], [6.388, 9.912, 22.174], [2.906, 3.508, 18.215], [10.026, 2.057, 19.882], [6.387, 1.94, 21.981], [1.159, 0.783, 20.304], [4.709, 8.579, 19.98], [4.636, 1.895, 23.939], [1.138, 1.9, 23.939], [4.47, 0.762, 20.25], [6.386, 2.287, 19.828], [9.888, 3.194, 23.566], [2.889, 9.915, 22.18], [9.804, 7.261, 19.852], [6.385, 3.19, 23.566], [4.77, 5.641, 16.435], [1.138, 7.148, 23.94], [9.891, 8.443, 23.568], [4.633, 10.094, 18.481], [2.888, 1.942, 21.981], [8.06, 8.575, 20.13], [4.638, 0.528, 22.466], [4.635, 5.776, 22.459], [8.153, 10.003, 18.68], [6.391, 7.188, 21.977], [4.602, 6.047, 20.286], [8.134, 1.895, 23.937], [1.25, 9.728, 18.191], [6.456, 5.906, 18.492], [2.871, 2.059, 19.829], [8.139, 7.145, 23.933], [1.137, 5.781, 22.463], [6.426, 7.383, 19.908], [1.134, 4.342, 23.992], [8.358, 0.782, 20.32], [1.197, 3.323, 20.258], [7.997, 0.204, 16.662], [4.636, 4.336, 23.987], [1.215, 4.657, 18.791], [10.051, 5.869, 18.209], [9.894, 1.944, 21.982], [2.888, 8.44, 23.566], [1.149, 8.493, 19.762], [4.62, 3.324, 20.108], [6.429, 0.625, 18.76], [6.374, 8.631, 18.004], [8.136, 4.338, 23.988], [8.211, 6.05, 20.323], [9.89, 9.915, 22.179], [9.598, 8.527, 18.172], [10.164, 1.585, 14.752], [6.387, 4.662, 22.174], [2.948, 7.458, 19.804], [10.028, 0.606, 18.298], [4.639, 7.143, 23.933], [2.886, 7.192, 21.979], [9.898, 7.194, 21.98], [0.922, 8.913, 16.331], [8.136, 5.777, 22.462], [1.073, 6.027, 20.339], [2.885, 4.664, 22.177], [8.137, 0.526, 22.466], [4.64, 9.585, 23.991], [8.136, 9.587, 23.992], [1.14, 9.59, 23.996], [4.588, 4.782, 18.635], [6.284, 7.028, 16.64], [4.856, 3.008, 15.6], [6.877, 1.732, 14.797], [8.894, 4.782, 13.771], [0.384, 6.314, 14.81], [2.785, 6.014, 18.381], [1.581, 1.522, 10.186], [2.827, 7.152, 15.476], [6.097, 3.452, 18.049], [1.096, 10.122, 13.559], [8.191, 3.262, 19.601], [9.934, 7.324, 16.43], [5.229, 0.419, 16.492], [10.316, 3.252, 18.117], [8.624, 2.793, 13.99], [9.541, 1.82, 16.641], [8.308, 3.489, 16.371], [8.141, 6.318, 16.435]]}, "structure_after_r2SCAN": {"cell_angstrom": [10.5, 10.5, 29.0], "elements": "Si Si Si O O Si O Si O O O O O Si O Si O Si O O O Si O O Si O O O O O Si Si Si O Si Si O Si O O O O Si O Si O O O O O Si Si O O O Si Si O O O Si O O Si O O O O O O O O O O Hf O Hf Hf Hf O O Hf O O O O O O Hf Hf O Hf Hf O O Hf Hf O O Hf Hf Hf O O O Hf O Hf O Hf Hf O O O O O Hf O O Hf O O O O O O O O O O Hf O O O O O Hf O O Hf O O O Hf In Ba O O O O Ba Ba O Ba O In O O In In O O", "tags": "011111111000010101011101111100100011001111100111110000000001000010010111211122221121122112212122121221212111221211121122111121211211222121222221111111111111111111", "positions_angstrom": [[6.223, 4.49, 6.373], [6.341, 4.443, 9.444], [8.413, 2.43, 10.547], [4.765, 2.921, 12.224], [9.417, 7.495, 13.121], [1.495, 5.574, 10.781], [0.93, 4.781, 9.447], [10.124, 6.018, 13.348], [0.444, 5.637, 11.98], [4.187, 0.811, 5.722], [7.568, 8.087, 5.824], [6.368, 3.982, 7.9], [7.666, 4.291, 5.625], [4.683, 7.212, 12.197], [9.73, 7.758, 7.305], [6.566, 9.533, 12.979], [4.166, 2.169, 7.916], [7.052, 0.54, 15.447], [9.373, 4.705, 7.559], [9.165, 2.184, 11.922], [5.596, 0.288, 12.537], [4.449, 1.282, 11.924], [4.89, 8.663, 6.177], [3.0, 1.158, 12.552], [8.872, 8.262, 11.78], [6.81, 5.918, 9.532], [7.915, 7.422, 10.854], [6.447, 9.269, 10.24], [3.679, 10.112, 8.016], [10.27, 10.38, 7.032], [7.234, 10.262, 9.262], [9.988, 9.17, 8.046], [6.169, 7.696, 6.633], [6.127, 0.39, 8.197], [6.51, 7.532, 9.888], [4.311, 4.355, 11.522], [9.416, 6.224, 5.275], [9.2, 7.764, 5.77], [9.626, 2.953, 9.584], [2.69, 4.578, 11.323], [3.328, 7.688, 12.874], [10.242, 8.67, 10.996], [1.225, 8.603, 10.245], [8.571, 9.499, 8.723], [10.389, 3.931, 8.572], [5.013, 7.309, 10.627], [7.84, 1.039, 10.023], [7.226, 3.504, 10.438], [1.816, 7.077, 10.282], [8.089, 9.573, 12.382], [9.216, 4.729, 5.929], [3.746, 9.859, 6.396], [6.428, 7.874, 8.256], [5.076, 3.48, 5.767], [2.205, 9.547, 5.855], [0.645, 10.102, 5.699], [0.906, 2.618, 6.03], [0.977, 9.071, 8.666], [0.717, 1.18, 5.227], [4.818, 4.288, 10.004], [3.995, 2.358, 6.296], [5.842, 6.102, 6.334], [2.51, 2.918, 5.904], [4.596, 0.791, 8.678], [4.365, 1.096, 10.264], [0.59, 2.769, 7.65], [10.373, 3.712, 5.353], [2.019, 9.769, 10.94], [10.183, 8.895, 5.004], [5.903, 8.044, 12.964], [6.836, 9.618, 14.619], [4.847, 5.536, 12.516], [10.398, 4.896, 21.776], [3.261, 0.889, 17.87], [8.519, 4.785, 17.565], [3.585, 8.885, 17.669], [1.649, 0.762, 22.069], [6.898, 8.67, 23.166], [3.394, 3.423, 23.168], [6.898, 10.144, 21.776], [3.401, 3.722, 17.803], [10.527, 2.28, 19.496], [6.898, 2.171, 21.583], [1.659, 1.006, 19.911], [5.193, 8.8, 19.619], [5.146, 2.127, 23.541], [1.648, 2.132, 23.541], [4.961, 1.0, 19.869], [6.893, 2.511, 19.448], [10.398, 3.425, 23.168], [3.399, 10.146, 21.782], [10.294, 7.462, 19.473], [6.895, 3.422, 23.168], [5.254, 5.826, 16.071], [1.648, 7.38, 23.542], [10.401, 8.674, 23.17], [5.104, 10.32, 18.131], [3.398, 2.174, 21.582], [8.539, 8.794, 19.764], [5.148, 0.76, 22.068], [5.146, 6.008, 22.061], [8.633, 10.211, 18.317], [6.901, 7.42, 21.579], [5.092, 6.267, 19.893], [8.644, 2.127, 23.539], [1.74, 9.936, 17.836], [6.901, 6.152, 18.095], [3.366, 2.292, 19.433], [8.649, 7.377, 23.535], [1.647, 6.013, 22.065], [6.906, 7.616, 19.509], [1.644, 4.574, 23.594], [8.868, 1.017, 19.936], [1.703, 3.556, 19.885], [8.443, 0.39, 16.299], [5.146, 4.568, 23.589], [1.708, 4.864, 18.403], [10.556, 6.074, 17.835], [10.404, 2.176, 21.584], [3.399, 8.672, 23.168], [1.635, 8.711, 19.393], [5.119, 3.549, 19.7], [6.921, 0.832, 18.429], [6.848, 8.851, 17.624], [8.646, 4.569, 23.59], [8.7, 6.263, 19.914], [10.4, 10.146, 21.781], [10.07, 8.728, 17.816], [10.61, 1.767, 14.409], [6.897, 4.894, 21.776], [3.44, 7.674, 19.428], [10.513, 0.786, 17.938], [5.149, 7.375, 23.534], [3.397, 7.423, 21.581], [10.409, 7.426, 21.582], [1.369, 9.077, 15.99], [8.647, 6.008, 22.063], [1.583, 6.248, 19.948], [3.395, 4.896, 21.779], [8.648, 0.758, 22.068], [5.15, 9.817, 23.593], [8.647, 9.818, 23.594], [1.65, 9.822, 23.598], [5.077, 5.015, 18.239], [6.712, 7.305, 16.177], [5.263, 3.272, 15.167], [7.214, 1.809, 14.439], [9.012, 4.911, 13.53], [0.671, 6.328, 14.587], [3.275, 6.234, 17.994], [1.572, 1.617, 10.268], [3.168, 7.169, 15.301], [6.624, 3.691, 17.674], [1.25, 10.058, 13.432], [8.71, 3.486, 19.199], [10.339, 7.5, 16.125], [5.635, 0.702, 16.244], [10.888, 3.417, 17.718], [8.943, 2.919, 13.803], [10.084, 2.018, 16.311], [8.764, 3.615, 16.021], [8.551, 6.496, 16.106]]}, "run_times": ["melt and quench of 2 cells with the learned potential PET-MAD, 64 runs (162 atoms): 2,210 to 11,181 s each on 4 vCPUs (AMD EPYC, Intel Xeon).", "r²SCAN relaxation, 127 runs (162 atoms): 112 to 1,257 s each on 16 vCPUs (AMD EPYC, Intel Xeon).", "HSE06 single point, 4 runs (162 atoms): 539 to 985 s each on 16 vCPUs (AMD EPYC, Intel Xeon)."]}